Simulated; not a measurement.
{"formula": "BaCaAg2", "space_group": "P4/mmm", "property": "orbital make-up of the electronic states", "method": {"name": "r²SCAN, with Löwdin's projections of the states", "program": "our DFT code", "known_error": "In our tests on 61 crystals, our DFT code and VASP agreed within 0.05 eV on a centre and 1 point on a share nine times in ten, but another choice of orbitals often changes a share by 10 to 60% of itself, and typically moves a centre by 0.1 eV, or by 0.3 for an early metal's d and 0.7 for a metal's p."}, "notes": ["Our DFT code projects the states on free atoms' orbitals, made orthogonal by Löwdin's method, and our own script averages over energy, so counts and shares are approximate.", "A shell's centre is the mean energy of the middle 80% of its filled states, over all its element's atoms, and its marks are the means around their 10% and 90% points. Its count includes its share of the bonds, so a formally empty shell has one too.", "Energies are from the Fermi level, and states are counted down to −12 eV, or −17 for Ba 5p. A shell may have gaps between its marks, so its centre is a mean and needn't be a level. Weight in a distant band can pull a mark far out, and the centre too.", "Densities of states are of both spins, and are converged to about 5%, except beside narrow peaks and in dips. Those at the Fermi level are averaged over about 0.1 eV, so beside a steep edge they take in its tail.", "The rest of the states lies in shells that aren't named, such as most elements' outer s, or in no orbital, as between the atoms. Most metals' empty p shells aren't projected on, so their neighbours' counts and shares take in part of that weight.", "The empty d shells of Ba and Ca are projected on for the shares, and not for the counts.", "The d shells of Ba and Ca are wide enough to take in part of the neighbours' states, so their weight at the Fermi level can be too high.", "These states are calculated without spin–orbit coupling, which would split Ba 5p."], "structure": {"cell": {"a": 3.921, "c": 7.622}, "sites": [["Ba", "1a", 0, 0, 0], ["Ca", "1b", 0, 0, 0.5], ["Ag", "2h", 0.5, 0.5, 0.2999]], "relaxed_in": "r²SCAN", "starting_structure": "a calculated one from the Alexandria database"}, "values": {"filled_shells": {"Ba 5p": {"electrons_per_atom": 6.0, "centre_eV": -14.44, "lower_mark_eV": -14.8, "upper_mark_eV": -14.1}, "Ag 4d": {"electrons_per_atom": 9.9, "centre_eV": -5.0, "lower_mark_eV": -5.4, "upper_mark_eV": -4.6}}, "states_at_the_fermi_level_per_eV_per_atom": 0.68, "mean_states_per_eV_per_atom_in_ranges_from_the_fermi_level": {"−1.5 to 0 eV": 0.34, "−0.3 to 0 eV": 0.54, "0 to 0.3 eV": 0.91, "0 to 1.5 eV": 0.9}, "shares_at_the_fermi_level_percent": {"Ba 5d": 41, "Ca 3d": 22, "Ag 4d": 2, "the rest": 35}, "states_at_the_fermi_level_per_eV_per_atom_of_its_element": {"Ba 5d": 1.12, "Ca 3d": 0.61, "Ag 4d": 0.03}}, "ground_state": {"method": "r²SCAN", "program": "our DFT code", "energy_above_hull_meV_per_atom": 34, "magnetic_order": "none"}, "notes_on_the_results": {"notes": ["Within 1.5 eV of the Fermi level the density of states, per eV and atom and averaged over about 0.1 eV, is highest (1.21) at +1.30 eV. Within 1.5 eV of the Fermi level it is lowest (0.17) at −1.40 eV."]}, "run_times": {"this_property": ["Our DFT code, r²SCAN single point with density of states, 2 runs (4 atoms, 405 k-points, 2,601-point k-mesh for the density of states): 21 to 22 s each on 4 vCPUs (AMD EPYC).", "Of these, the runs added for the analysis of the shells (methods run: r²SCAN) used 88 vCPU-seconds.", "Of these, the runs added for the analysis of the Fermi level (methods run: r²SCAN) used 84 vCPU-seconds.", "A calculation may also rest on runs that weren't added for it."]}}